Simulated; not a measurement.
{"formula": "Ca4LaO(BO3)3", "space_group": "Cm", "property": "the elastic constants, and the bulk, shear and Young's moduli", "method": {"name": "small strains, starting from the crystal as relaxed in LDA", "program": "our DFT code", "run_in": "LDA", "as_run": ["Our DFT code strained the relaxed crystal, in LDA."], "in_general": "The cell is strained slightly along each independent direction, its atoms are relaxed, and the elastic constants are read from the stresses, in the ground state's own method and magnetic order. The moduli are Hill's means for a dense polycrystal at 0 K. They say how a perfect crystal gives at first, and nothing of when it yields or breaks. Our DFT code, VASP or ABINIT gives the forces and stresses, and our own scripts fit the constants to them. Outside our DFT code they also relax the atoms, and they correct VASP's stress for its cutoff."}, "notes": ["Our DFT code strained the relaxed crystal, in LDA."], "values": {"bulk_modulus_in_GPa": 111, "shear_modulus_in_GPa": 41, "Young's_modulus_in_GPa": 109}, "structure": {"cell": {"a": 8.021, "b": 15.767, "c": 3.565, "beta": 101.31}, "sites": [["Ca", "4b", 0, 0.1144, 0], ["Ca", "4b", 0.1298, 0.318, 0.3395], ["La", "2a", 0.3528, 0, 0.6635], ["B", "2a", 0.741, 0, 0.3758], ["B", "4b", 0.3143, 0.1953, 0.76], ["O", "2a", 0.1714, 0, 0.0801], ["O", "2a", 0.5664, 0, 0.2747], ["O", "4b", 0.1602, 0.1678, 0.5575], ["O", "4b", 0.3226, 0.2708, 0.9523], ["O", "4b", 0.3268, 0.4243, 0.426], ["O", "4b", 0.4588, 0.1478, 0.7639]], "relaxed_in": "LDA", "starting_structure": "a measured one from the Crystallography Open Database"}, "notes_on_the_results": {"notes": ["Elastic constants in GPa (atoms relaxed under strains of about 1%, x along a and y in the plane of a and b): C₁₁ = 165, C₁₂ = 76.8, C₁₃ = 94.1, C₂₂ = 173, C₂₃ = 74.6, C₃₃ = 170, C₄₄ = 32.1, C₅₅ = 40.8, C₆₆ = 49.1, C₁₅ = −5.3, C₂₅ = −0.3, C₃₅ = 5.6, C₄₆ = 5.7.", "A polycrystal, by Hill's mean: bulk modulus 111 GPa, shear modulus 41.0 GPa, Young's modulus 109 GPa, Poisson's ratio 0.34."]}, "run_times": {"this_calculation": ["Our DFT code, LDA relaxation in a fixed cell for the elastic constants, 9 runs (18 atoms, 84 k-points): from 9 s (5 steps) to 40 s (8 steps) on 16 vCPUs, summing to 2.8 min."]}}